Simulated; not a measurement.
{"material": "amorphous Al₆₄Hf₃₆ oxide", "nominal_atomic_percent": {"Al": 23.88, "Hf": 13.43, "O": 62.69}, "how_its_cells_were_made": "The learned potential PET-MAD-S 1.6 cooled 6 melts of about 100 atoms (starting temperature 4100 to 4300 K) at 89 to 95 K/ps, with its pressure corrected to DFT's, to 45% of their starting temperature, and then to 300 K in a few ps. VASP, in r²SCAN+rVV10 without spin, then relaxed each glass's atoms and volume at 0 K. Springs kept the hot anions from pairing. So fast a quench leaves more disorder than a real glass has, and the composition may really crystallise or unmix.", "cell": "Number 1 of 6. One cell's values scatter about the glass's.", "atoms_in_the_cell": {"Al": 24, "Hf": 13, "O": 62}, "structure": {"method": "A learned potential's quench, last relaxed in r²SCAN+rVV10 by our DFT code.", "cubic_cell_side_angstrom": 10.299, "positions_angstrom": {"Al": [[1.2, 7.48, 5.54], [0.4, 8.74, 0.99], [9.25, 5.2, 6.72], [10.19, 1.52, 8.72], [2.08, 2.45, 0.06], [2.65, 1.31, 3.95], [6.72, 0.75, 6.67], [9.15, 6.09, 1.33], [1.45, 4.68, 1.89], [7.82, 0.23, 9.51], [6.73, 1.75, 3.54], [9.94, 4.44, 9.62], [5.14, 9.59, 8.93], [1.17, 4.14, 5.03], [9.74, 6.07, 4.22], [9.33, 9.19, 3.78], [2.78, 8.88, 2.99], [6.9, 5.33, 3.53], [2.34, 1.24, 7.2], [7.63, 2.91, 7.98], [9.43, 9.56, 6.89], [7.21, 3.81, 0.89], [6.17, 8.55, 2.92], [4.06, 9.98, 5.93]], "Hf": [[4.71, 3.29, 5.44], [5.85, 5.2, 8.15], [9.78, 1.66, 1.68], [3.63, 7.12, 0.58], [4.5, 3.96, 2.26], [2.19, 5.03, 8.01], [4.6, 0.88, 1.72], [7.2, 7.29, 10.05], [2.0, 8.31, 8.33], [4.85, 2.35, 9.02], [9.65, 1.86, 5.25], [6.93, 7.69, 5.84], [4.03, 6.58, 5.08]], "O": [[9.15, 2.93, 8.92], [3.05, 9.95, 4.46], [6.39, 3.72, 4.21], [8.55, 1.66, 3.55], [3.12, 5.3, 1.51], [6.73, 7.72, 1.51], [2.36, 6.55, 9.39], [4.38, 8.4, 2.28], [5.36, 6.37, 9.88], [0.8, 4.99, 3.48], [4.06, 2.3, 3.43], [6.79, 9.13, 9.37], [2.49, 7.54, 4.25], [9.24, 7.73, 0.74], [6.21, 4.97, 1.9], [9.22, 0.06, 8.45], [1.41, 2.95, 1.69], [6.05, 0.09, 2.83], [6.13, 2.45, 1.89], [3.84, 2.69, 0.68], [1.94, 8.04, 1.6], [8.33, 6.2, 5.47], [8.14, 1.88, 6.54], [8.37, 0.75, 0.71], [10.25, 7.76, 4.15], [7.73, 4.59, 7.48], [5.68, 3.02, 7.23], [3.44, 1.61, 5.87], [9.8, 10.13, 5.24], [5.95, 6.75, 4.08], [1.36, 3.74, 9.36], [8.83, 3.35, 1.34], [6.87, 1.36, 8.55], [2.72, 0.4, 2.25], [3.97, 4.31, 8.64], [4.96, 8.4, 5.65], [0.92, 9.08, 9.67], [0.37, 8.31, 6.93], [0.63, 1.51, 7.12], [3.83, 8.58, 9.39], [5.05, 5.35, 6.32], [5.15, 0.09, 7.35], [2.91, 1.76, 8.77], [2.68, 9.8, 7.12], [8.54, 5.75, 2.94], [10.17, 9.87, 2.35], [2.52, 4.06, 6.19], [10.28, 5.41, 8.15], [9.79, 3.79, 5.68], [7.65, 9.43, 6.6], [2.62, 6.88, 6.74], [4.98, 0.57, 10.12], [6.4, 3.62, 9.61], [1.21, 2.3, 4.37], [3.93, 4.81, 4.03], [0.31, 5.36, 0.78], [6.79, 7.01, 7.78], [0.51, 5.86, 5.7], [8.16, 5.4, 0.0], [0.67, 1.34, 10.27], [7.64, 8.68, 4.01], [5.96, 1.32, 5.14]]}}, "density": {"method": "The volume that VASP's r²SCAN+rVV10 gave after the learned potential's quench.", "known_error": "It was 4% from the measured density (root mean square) in 45 oxide glasses and dense films.", "g_per_cm3": 6.02}, "thermal_conductivity": {"method": "Calculated by the harmonic theory of Allen and Feldman, in r²SCAN+rVV10 without spin, by our plane-wave PAW DFT code. That relaxed the cell's atoms again at its volume, to 0.003 eV/Å, and found its force constants by perturbation theory, at 500 eV and Γ. They were interpolated to 4×4×4 wavevectors, with the long-ranged forces of the Born charges. A mode's diffusivity sums its couplings to the others by the heat flux, and we gave that sum's delta function a Gaussian's standard deviation of 1.4 meV, which is four spacings of the lower half of the modes. The modes have Bose–Einstein statistics, and the structure is frozen at every temperature. Anharmonicity, the long free paths of sound waves, any electrons' heat and a film's interfaces are left out.", "known_error": "It usually reads low, and it failed its check on films. For about 55 bulk oxide glasses at room temperature, it gave a median 0.8 of the measured value, and 0.65 to 1.1 for eight in ten. About a quarter of those were measured as diffusivities, which we multiplied by our own heat capacities. For 19 oxide and nitride films the median was 0.8 too, but that range was 0.5 to 1.6, and it predicted the changes between one laboratory's films no better than assuming none. In–Zn and In–Ga–Zn oxides read 0.45 to 0.75, and no oxide of Hf or Zr could be checked. Other temperatures are nearly unchecked, and the cold values can be much lower still, as Si₃N₄'s was at 100 K.", "at_300_k_w_per_m_k": 1.01, "along_x_y_and_z_at_300_k_w_per_m_k": [0.998, 0.969, 1.06], "by_temperature_w_per_m_k": {"100 K": 0.393, "150 K": 0.607, "200 K": 0.78, "250 K": 0.91, "300 K": 1.01, "400 K": 1.13, "500 K": 1.21, "600 K": 1.25}}, "dielectric_response": {"method": "Perturbation theory in r²SCAN+rVV10 by our DFT code, on a shifted 2×2×2 mesh, with the ions' part from the harmonic modes at Γ. One soft mode can dominate that part in a cell.", "known_error": "These weren't themselves checked against measurements. In 356 oxide cells both constants were a median 2% above those of a method in VASP, whose static constant erred by about 25% against measured oxides. That one was 1.6 to 1.8 times too high for five of nine films with much La or Zr, and only 0.4 to 0.6 of the four highest measured constants, those of Nb₂O₅, SrTa₂O₆, LaLuO₃ and a bismuth borate.", "electronic_dielectric_constant": 3.51, "static_dielectric_constant": 14.1, "mean_born_charges_e": {"Al": 2.96, "Hf": 4.69, "O": -2.13}}, "run_times": ["r²SCAN+rVV10 relaxation, perturbation theory with a field and Allen–Feldman sums in our DFT code (99 atoms): 439 s on 16 vCPUs (AMD EPYC)."]}